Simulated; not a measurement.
{"formula": "MgGeTe2", "space_group": "R-3m", "property": "point defect", "of": {"defect": "Li on Mg's site"}, "method": {"name": "r²SCAN+rVV10 supercell at one k-point, searched from several starting structures in PBEsol, corrected for its size, and set against HSE06's band edges", "program": "VASP 6.6.1, with our DFT code for the band edges and the permittivity, and pydefect 0.10.1 for the correction", "known_error": "Twenty-four acceptors' levels were 0.26 eV from measured ones on average, and mostly too deep; formation energies were 0.5 eV off for Schottky and Frenkel pairs, nearly all in halides, and a like calculation of neutral oxygen vacancies was 0.8 eV off."}, "notes": ["Only the nearest neighbours are listed, so longer bonds may be left out."], "caution": "Some of these results are doubtful; see the notes after them.", "values": {"host_band_gap_eV": 0.63, "stable_charges": [0, -1], "transition_levels": [{"charges": "0/-1", "above_valence_band_eV": 0.0, "below_conduction_band_eV": 0.63, "kind": "shallow acceptor"}], "formation_energy_with_fermi_level_at_valence_band_top_eV": {"0": -0.2, "-1": -0.2}, "formation_energy_with_fermi_level_in_mid_gap_eV": -0.52, "growth_for_these_energies": {"favours_the_defect": "most", "chemical_potentials_from_elements_at_0_K_eV": {"Li": -1.72, "Mg": -1.97}, "in_equilibrium_with": ["the phases into which the crystal would decompose, in its place", "solid MgTe from the Materials Project", "solid Li₂Te from the Materials Project", "solid MgTe₂ from the Materials Project"]}}, "structure": {"cell": {"a": 4.226, "c": 20.531}, "sites": [["Mg", "3a", 0, 0, 0], ["Ge", "3b", 0, 0, 0.5], ["Te", "6c", 0, 0, 0.2508]], "relaxed_in": "r²SCAN+rVV10", "starting_structure": "a calculated one from the Alexandria database"}, "ground_state": {"method": "r²SCAN+rVV10", "program": "our DFT code", "energy_above_hull_meV_per_atom": 80, "magnetic_order": "none"}, "notes_on_the_results": {"notes": ["Its formation energy is below zero at every Fermi level, so either the crystal takes up this defect in bulk, or a competing phase that would limit it isn't listed.", "Charges from +1 to −1 were calculated, in a supercell of 48 atoms whose images lie 11.1 Å apart. There, at one mean-value k-point, away from Γ, VASP relaxed eight defect structures with PBEsol, and then, with r²SCAN+rVV10, the best at each charge that the defect held. A relaxation stops, often at its first step in the second functional, once it is predicted to gain under 4 meV more in the first or 8 meV in the second, and that gain is counted. One that runs out of steps may have up to 50 meV left. The size correction (after Kumagai and Oba) uses a static permittivity of 61 to over 200 by axis.", "Aligned by the mean electrostatic potential, HSE06's valence-band top lies 0.19 eV below r²SCAN+rVV10's, and its conduction-band bottom 0.02 eV above r²SCAN+rVV10's, whose gap is 0.42 eV with the supercell's settings. These values leave out spin–orbit coupling, which narrows the ground state's gap by 0.07 eV. Unless it is said below, a deep level stays put while those edges move, so its depth changes by that edge's shift.", "The level (0/−1) is shallow: no deeper state of its hole was found by a search that began in PBEsol, and a hydrogen-like model with a calculated band mass of 0.87 free-electron masses binds it by under 0.01 eV.", "At a charge of −1, it has 6 Te at 2.96 to 3.01 Å, where Mg had 6 Te at 2.97 Å.", "These energies put the crystal 80 meV per atom above its competing phases of other formulas, so it is taken as level with them, which narrows the chemical potentials' range or fixes them.", "No growth is in equilibrium with so unstable a crystal. Its own atoms' chemical potentials are on average 0.08 eV higher than those that are used, and one element's may be many times that, which would shift the formation energies, but not the levels.", "The remaining notes are on the crystal's structure and ground state.", "In r²SCAN+rVV10, a gap as narrow as this crystal's is often half the real one, or less."]}, "run_times": {"this_property": ["Our DFT code, r²SCAN single point, 2 runs (4 atoms): 5 s (108 k-points) and 5 s (392 k-points) on 4 vCPUs (AMD EPYC).", "Our DFT code, r²SCAN single point with band energies, 5 runs (4 atoms): from 5 s (242 k-points, bands at 19 k-points) to 9 s (242 k-points, bands at 150 k-points) on 4 vCPUs, summing to 33 s.", "Our DFT code, HSE06 single point with band energies (4 atoms, 196 k-points, bands at 7 k-points): 70 s on 16 vCPUs (Intel Xeon).", "Our DFT code, r²SCAN DFPT Γ-point phonons, permittivity and Born charges with their ground state (4 atoms, 196 k-points, 784-point k-mesh for the density and further k-points of its own for the field's response): 92 s on 4 vCPUs (Intel Xeon).", "Our DFT code, r²SCAN DFPT Γ-point phonons with their ground state (4 atoms, 500 k-points): 17 s on 16 vCPUs (Intel Xeon).", "pydefect, finite-size charge corrections, 7 runs: 2 to 3 s each on 4 vCPUs (AMD EPYC), summing to 17 s.", "Its runs, timed or not, include those on the perfect crystal, and any on an element, but not those behind its hull of competing phases."]}}